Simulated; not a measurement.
{"material": "amorphous SiO₂/largely crystalline HfO₂ with an oxide layer of 75% Mo and 25% Pb", "family": "dipole layers between amorphous silica and largely crystalline hafnia", "design": {"dopant": "Mo", "codopant": "Pb", "share": 25}, "added_cations_1e14_per_cm2": {"Mo": 5.44, "Pb": 1.81}, "method": "Learned potentials made this structure. NEP89 quenched the two films, and PET-MAD relaxed them, and then, with every mass set to 25 u, melted the middle of the stack at 5000 K, held it at 3200 K for 4.5 ps, cooled it to 1400 K in 9 ps and then to 100 K, and relaxed it. r²SCAN at 500 eV (PAW, Γ point, dipole correction) then relaxed it for up to 12 steps, towards 0.12 eV/Å. Atoms tagged 0 stayed where the potentials put them, and those tagged 2 moved as one body. The undoped stacks' and crystalline oxides' values were calculated beforehand in the DFT code, with the same PAW files. A threshold shift is the vacuum step of a blank, which is the same stack with a layer of HfO₂, less this stack's.", "check_against_measurements": "This method missed its check: for six elements, differences between mean shifts were 0.32 V off, where 0.25 was allowed and predicting no change gives 0.44. That supports a large change's direction, and not its size. The other quantities are unchecked. No measured shift was compared for Mo. No measured shift was compared for Pb.", "limits": "There is no silicon channel, gate metal or fixed charge, and the layer was put at the interface by hand. The potentials have no explicit long-range electrostatics. PET-MAD's energies favour large dipoles more than r²SCAN's do, so it probably exaggerates differences between layers. The slab's free faces can set its gap. The melt's height is fixed by an assumed volume for each oxide, which the added thickness mostly repeats.", "note": "This is one small glass. Its step scatters from glass to glass by 0.6 to 1.2 V, depending on the layer, so only the mean of many is a prediction. A state's shares are as the DFT code divides it among the atoms, and another division would give other shares.", "zero_of_the_shifts": "The blank only adds HfO₂ to HfO₂, which should shift nothing, yet its vacuum step lies 0.26 ± 0.05 V from that of the stack with no layer, for an unknown cause. So the zero of these shifts is unsure by about that much, and those from the blank were mostly more negative than the measured ones.", "threshold_shift_of_all_cells_V": {"mean": -0.467, "standard_error": 0.072, "cells": 124, "mean_from_the_stack_with_no_layer": -0.209}, "r2SCAN": {"vacuum_step_hafnia_less_silica_eV": -1.024, "slab_gap_eV": 2.783, "highest_filled_state_shares": {"Si": 0.0, "O": 0.93, "Hf": 0.04, "Pb": 0.02, "Mo": 0.0}, "lowest_empty_state_shares": {"Si": 0.01, "O": 0.37, "Hf": 0.0, "Pb": 0.03, "Mo": 0.59}, "threshold_shift_V": -1.068, "largest_force_left_eV_per_angstrom": 0.107, "dopants": {"Mo": {"effective_coordination_number": 3.87, "oxygen_bond_angstrom": 1.781, "share_of_its_oxygens_on_Si": 0.25, "share_of_its_oxygens_on_Hf": 0.29}, "Pb": {"effective_coordination_number": 4.35, "oxygen_bond_angstrom": 2.475, "share_of_its_oxygens_on_Si": 0.1, "share_of_its_oxygens_on_Hf": 0.4}}, "Si_O_Si_bridges": 45, "oxygens_on_one_Si": 6, "O_O_bonds": 0}, "structure_from_the_learned_potentials": {"cell_angstrom": [10.5, 10.5, 31.0], "elements": "Si O Si Si Si O O O O Si O O Si O O O O O Si O O Si O O Si Si O Si O Si O O O O Si O O Si O Si O O O Si Si O Si Si Si O Si O O O Si O O O O O O O O Si O O O O O Si O O O Hf Hf Hf Hf Hf Hf O Hf O Hf O O O O O Hf Hf O O O O Hf O O O Hf O O O O O Hf O O O O Hf Hf Hf Hf O O O O O O O O Hf O Hf O O O Hf O O O O Hf O O O O Hf O Hf O O Hf O O Pb O Mo O O Mo O Mo O O O O O Mo O O O Mo O Pb O Mo O O O O O", "tags": "1111011000111011111000110010011000100100011110010011110001100100001101111212212111112121222112222111121212112122121122111121122111221122222212221111111111111111111111111111", "positions_angstrom": [[9.121, 8.432, 12.125], [9.434, 10.011, 12.326], [6.316, 7.438, 13.345], [2.267, 7.238, 9.751], [8.864, 7.868, 6.635], [10.338, 1.989, 12.06], [0.516, 4.382, 12.671], [5.533, 2.681, 6.972], [7.373, 4.471, 6.332], [2.384, 2.802, 9.188], [2.318, 8.163, 11.133], [9.309, 3.963, 10.615], [5.439, 4.712, 11.998], [10.433, 10.126, 8.863], [4.37, 9.854, 10.507], [8.799, 1.079, 10.138], [8.867, 8.22, 10.549], [3.168, 1.632, 9.964], [7.768, 7.486, 9.635], [9.747, 3.645, 5.684], [7.304, 3.575, 8.776], [9.928, 2.061, 6.064], [5.932, 5.964, 12.872], [10.466, 7.612, 12.497], [4.35, 5.27, 9.092], [6.373, 3.944, 7.483], [1.336, 6.118, 10.557], [0.784, 9.171, 7.851], [3.167, 4.187, 8.973], [1.338, 5.067, 13.923], [0.506, 5.762, 15.181], [6.188, 0.344, 5.954], [8.029, 0.079, 7.799], [1.421, 7.861, 8.537], [0.143, 3.443, 11.39], [2.064, 2.247, 7.725], [4.922, 0.519, 8.306], [6.3, 1.224, 11.971], [10.311, 8.581, 6.714], [8.949, 4.845, 6.465], [3.718, 6.763, 9.172], [2.093, 6.317, 13.184], [7.848, 7.868, 12.968], [8.515, 4.536, 9.345], [4.527, 0.813, 9.823], [1.906, 10.106, 7.168], [2.13, 1.106, 6.591], [9.148, 0.977, 11.73], [5.07, 1.144, 6.806], [5.334, 5.141, 7.824], [5.596, 9.033, 11.152], [6.643, 10.162, 11.666], [5.668, 1.711, 10.562], [7.814, 5.899, 9.865], [7.746, 10.481, 6.193], [3.649, 1.097, 6.008], [9.071, 6.394, 5.96], [5.182, 5.052, 10.456], [6.691, 3.696, 12.22], [9.815, 1.931, 7.693], [0.899, 1.515, 5.593], [5.205, 8.307, 12.531], [9.45, 4.824, 8.022], [9.256, 0.728, 8.632], [8.181, 7.773, 8.12], [7.981, 8.925, 5.754], [4.096, 3.976, 12.542], [7.823, 1.599, 12.514], [8.751, 1.072, 5.476], [1.382, 7.063, 11.94], [6.31, 8.057, 10.07], [1.179, 3.178, 10.184], [0.22, 8.49, 19.863], [7.085, 9.081, 25.095], [5.188, 7.332, 19.961], [8.835, 6.497, 23.996], [5.332, 1.246, 23.993], [3.636, 4.753, 21.41], [5.333, 6.495, 23.997], [7.414, 10.196, 17.086], [7.082, 4.891, 21.369], [5.521, 8.912, 21.2], [8.753, 2.246, 20.214], [8.783, 3.703, 21.677], [1.832, 10.376, 25.464], [7.078, 3.445, 19.844], [0.088, 5.089, 23.517], [1.928, 3.65, 21.632], [0.084, 9.084, 25.096], [1.833, 6.496, 24.0], [0.08, 10.338, 23.512], [1.767, 0.872, 21.697], [7.033, 1.669, 15.251], [3.582, 10.333, 23.509], [0.084, 3.832, 25.098], [7.085, 2.358, 23.706], [1.831, 2.682, 25.521], [3.599, 6.054, 19.837], [9.007, 7.294, 20.027], [3.681, 0.766, 19.858], [8.845, 6.195, 21.818], [8.835, 7.933, 25.523], [1.882, 6.172, 21.864], [5.333, 10.374, 25.466], [7.206, 10.056, 21.445], [0.085, 7.614, 23.705], [5.326, 1.635, 13.202], [3.654, 3.332, 19.784], [8.832, 10.375, 25.47], [3.62, 9.968, 21.363], [8.835, 1.246, 23.995], [3.584, 9.082, 25.094], [0.112, 9.878, 21.436], [1.833, 7.936, 25.524], [5.314, 0.922, 21.866], [7.085, 0.882, 19.988], [7.086, 10.332, 23.51], [3.583, 7.608, 23.708], [1.884, 8.837, 21.693], [10.299, 9.868, 17.184], [0.132, 5.964, 19.953], [5.406, 2.177, 20.176], [0.083, 2.366, 23.703], [1.956, 2.187, 20.098], [8.82, 8.815, 21.595], [7.084, 7.608, 23.706], [8.83, 5.124, 25.467], [1.846, 7.317, 20.179], [8.848, 0.959, 21.888], [1.954, 1.808, 18.102], [5.334, 2.682, 25.52], [3.58, 5.081, 23.514], [0.112, 4.652, 21.452], [5.299, 6.213, 21.816], [7.081, 5.082, 23.512], [3.583, 2.359, 23.706], [5.332, 5.123, 25.47], [3.582, 3.83, 25.097], [8.835, 2.683, 25.523], [1.831, 1.248, 23.992], [5.364, 3.659, 21.641], [5.334, 7.933, 25.52], [7.084, 3.83, 25.095], [1.833, 5.125, 25.476], [8.195, 9.069, 19.194], [2.756, 10.252, 17.696], [3.445, 8.594, 19.757], [4.957, 7.299, 16.378], [4.877, 10.246, 16.173], [3.948, 2.132, 15.513], [0.295, 6.003, 17.074], [3.415, 7.902, 15.989], [9.076, 10.412, 18.236], [0.496, 4.376, 17.561], [2.542, 1.578, 13.162], [0.104, 3.09, 20.032], [10.133, 0.491, 19.773], [6.15, 7.593, 14.945], [7.123, 3.175, 14.04], [2.364, 3.979, 14.566], [1.596, 6.893, 17.872], [9.303, 6.671, 17.756], [3.66, 2.622, 13.829], [4.751, 5.622, 16.625], [2.98, 3.632, 17.16], [5.852, 4.025, 14.786], [6.143, 0.829, 16.614], [8.783, 1.676, 18.073], [8.556, 3.965, 14.439], [5.532, 1.829, 17.951], [7.077, 6.419, 19.913], [5.492, 7.909, 18.0]]}, "structure_after_r2SCAN": {"cell_angstrom": [10.5, 10.5, 31.0], "elements": "Si O Si Si Si O O O O Si O O Si O O O O O Si O O Si O O Si Si O Si O Si O O O O Si O O Si O Si O O O Si Si O Si Si Si O Si O O O Si O O O O O O O O Si O O O O O Si O O O Hf Hf Hf Hf Hf Hf O Hf O Hf O O O O O Hf Hf O O O O Hf O O O Hf O O O O O Hf O O O O Hf Hf Hf Hf O O O O O O O O Hf O Hf O O O Hf O O O O Hf O O O O Hf O Hf O O Hf O O Pb O Mo O O Mo O Mo O O O O O Mo O O O Mo O Pb O Mo O O O O O", "tags": "1111011000111011111000110010011000100100011110010011110001100100001101111212212111112121222112222111121212112122121122111121122111221122222212221111111111111111111111111111", "positions_angstrom": [[9.194, 8.379, 12.104], [9.534, 9.952, 12.291], [6.409, 7.321, 13.271], [2.269, 7.231, 9.743], [8.864, 7.868, 6.635], [10.382, 1.947, 12.044], [0.574, 4.33, 12.611], [5.533, 2.681, 6.972], [7.373, 4.471, 6.332], [2.384, 2.802, 9.188], [2.346, 8.137, 11.133], [9.31, 3.93, 10.609], [5.549, 4.584, 11.929], [10.433, 10.126, 8.863], [4.388, 9.83, 10.518], [8.811, 1.067, 10.14], [8.914, 8.178, 10.533], [3.188, 1.636, 9.962], [7.791, 7.464, 9.632], [9.747, 3.645, 5.684], [7.304, 3.575, 8.776], [9.928, 2.061, 6.064], [6.1, 5.857, 12.734], [10.521, 7.545, 12.5], [4.35, 5.27, 9.092], [6.373, 3.944, 7.483], [1.353, 6.098, 10.537], [0.784, 9.171, 7.851], [3.167, 4.187, 8.973], [1.444, 4.957, 13.845], [0.564, 5.58, 15.088], [6.188, 0.344, 5.954], [8.029, 0.079, 7.799], [1.421, 7.861, 8.537], [0.147, 3.398, 11.36], [2.064, 2.247, 7.725], [4.922, 0.519, 8.306], [6.363, 1.166, 11.914], [10.311, 8.581, 6.714], [8.949, 4.845, 6.465], [3.718, 6.763, 9.172], [2.178, 6.239, 13.141], [7.922, 7.833, 12.949], [8.521, 4.521, 9.343], [4.532, 0.791, 9.825], [1.906, 10.106, 7.168], [2.13, 1.106, 6.591], [9.218, 0.913, 11.711], [5.07, 1.144, 6.806], [5.334, 5.141, 7.824], [5.617, 8.985, 11.136], [6.687, 10.099, 11.62], [5.714, 1.662, 10.521], [7.834, 5.882, 9.876], [7.746, 10.481, 6.193], [3.649, 1.097, 6.008], [9.071, 6.394, 5.96], [5.222, 4.994, 10.415], [6.782, 3.544, 12.151], [9.815, 1.931, 7.693], [0.899, 1.515, 5.593], [5.278, 8.218, 12.511], [9.45, 4.824, 8.022], [9.256, 0.728, 8.632], [8.181, 7.773, 8.12], [7.981, 8.925, 5.754], [4.209, 3.873, 12.492], [7.888, 1.477, 12.508], [8.751, 1.072, 5.476], [1.435, 7.014, 11.936], [6.326, 8.023, 10.042], [1.153, 3.145, 10.139], [0.396, 7.798, 19.677], [7.294, 8.309, 24.889], [5.383, 6.637, 19.786], [9.044, 5.725, 23.79], [5.541, 0.473, 23.787], [3.828, 4.056, 21.212], [5.542, 5.722, 23.791], [7.433, 9.695, 16.884], [7.285, 4.184, 21.167], [5.722, 8.196, 21.02], [8.958, 1.565, 20.021], [8.989, 2.985, 21.49], [2.041, 9.604, 25.258], [7.279, 2.771, 19.666], [0.297, 4.316, 23.31], [2.122, 2.928, 21.442], [0.293, 8.311, 24.89], [2.042, 5.723, 23.794], [0.289, 9.565, 23.305], [1.952, 0.144, 21.491], [7.127, 1.447, 15.188], [3.79, 9.56, 23.303], [0.293, 3.059, 24.891], [7.294, 1.586, 23.499], [2.04, 1.91, 25.315], [3.797, 5.358, 19.627], [9.182, 6.618, 19.836], [3.859, 0.087, 19.663], [9.057, 5.46, 21.599], [9.044, 7.16, 25.317], [2.08, 5.438, 21.651], [5.542, 9.601, 25.26], [7.407, 9.344, 21.211], [0.294, 6.842, 23.499], [5.408, 1.535, 13.157], [3.85, 2.659, 19.611], [9.04, 9.602, 25.264], [3.815, 9.257, 21.156], [9.044, 0.474, 23.789], [3.793, 8.309, 24.888], [0.291, 9.177, 21.222], [2.042, 7.163, 25.318], [5.523, 0.184, 21.656], [7.279, 0.218, 19.777], [7.294, 9.559, 23.304], [3.792, 6.835, 23.502], [2.07, 8.125, 21.499], [10.28, 9.182, 16.917], [0.323, 5.271, 19.725], [5.605, 1.495, 20.014], [0.292, 1.593, 23.496], [2.154, 1.494, 19.934], [9.01, 8.091, 21.404], [7.294, 6.836, 23.5], [9.04, 4.351, 25.261], [2.042, 6.645, 19.996], [9.057, 0.224, 21.671], [2.144, 1.258, 17.916], [5.543, 1.909, 25.314], [3.789, 4.308, 23.308], [0.308, 3.954, 21.234], [5.494, 5.488, 21.611], [7.29, 4.31, 23.306], [3.792, 1.586, 23.5], [5.54, 4.351, 25.264], [3.791, 3.058, 24.891], [9.044, 1.91, 25.317], [2.04, 0.475, 23.786], [5.56, 2.944, 21.467], [5.543, 7.16, 25.314], [7.293, 3.057, 24.889], [2.042, 4.352, 25.27], [8.297, 8.442, 19.047], [2.82, 9.682, 17.457], [3.645, 7.896, 19.589], [5.068, 6.885, 16.272], [4.891, 9.968, 15.941], [4.071, 1.958, 15.417], [0.422, 5.523, 16.97], [3.533, 7.555, 15.933], [9.144, 9.776, 18.031], [0.631, 3.846, 17.247], [2.631, 1.468, 13.066], [0.303, 2.407, 19.82], [10.3, -0.218, 19.532], [6.244, 7.335, 14.877], [7.221, 2.982, 13.994], [2.475, 3.874, 14.464], [1.783, 6.339, 17.742], [9.408, 6.132, 17.655], [3.728, 2.516, 13.77], [4.811, 5.213, 16.459], [3.129, 3.198, 17.202], [5.959, 3.879, 14.681], [6.244, 0.426, 16.433], [8.959, 1.054, 17.883], [8.664, 3.746, 14.402], [5.682, 1.352, 17.819], [7.26, 5.732, 19.715], [5.678, 7.422, 17.878]]}, "run_times": ["melt and quench of 2 cells with the learned potential PET-MAD, 64 runs (172 atoms): 2,298 to 9,386 s each on 4 vCPUs (AMD EPYC, Intel Xeon).", "r²SCAN relaxation, 128 runs (172 atoms): 112 to 1,208 s each on 16 vCPUs (AMD EPYC, Intel Xeon).", "HSE06 single point, 4 runs (172 atoms): 526 to 946 s each on 16 vCPUs (AMD EPYC, Intel Xeon)."]}